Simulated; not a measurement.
{"formula": "Cs3Be2Br8", "space_group": "R-3m", "property": "relaxed structure and formation energy", "method": {"name": "r²SCAN+rVV10", "program": "dft", "known_error": "On compounds with a large volume per atom in our tests, it missed measured formation enthalpies by 0.06 eV per atom and volumes by 1.7% on average. Its competing phases and elements may have used any of our builds. Put on one zero, their energies agreed within 0.13 meV per atom in nine of ten, but about one magnetic run in fifty ended in another state."}, "notes": ["A learned potential took the relaxation's first steps, and DFT finished it. No distortion of lower symmetry was looked for, except any that an order of spins or orbitals brings, so the crystal may be unstable against one.", "The hull is built from a list of measured and predicted phases of these elements, in the same method. Most of those were relaxed by a learned potential and then loosely by DFT, which in a few left the potential's cell as it was.", "The states at the Fermi level are averaged over about 0.1 eV.", "A label such as Cs1 counts that element's sites, in the structure's order.", "The formation energy is relative to bcc Cs, hcp Be and solid Br₂.", "Our list of phases has no other structure of this formula, so none was compared.", "Without a U, r²SCAN+rVV10 can turn an insulating oxide or halide with moments into a metal.", "r²SCAN+rVV10 can give a metal moments that are too large, or that the real one lacks, and can choose the wrong order."], "caution": "Some of these results are doubtful; see the notes after them.", "values": {"formation_energy_eV_per_atom": -1.482, "energy_above_hull_meV_per_atom": 71, "cohesive_energy_eV_per_atom": 3.17, "band_gap_eV": 0.0, "states_at_fermi_level_per_eV_per_atom": 1.07, "unenhanced_sommerfeld_coefficient_mJ_per_K2_per_mol_of_atoms": 2.53, "density_g_per_cm3": 3.99, "volume_Å3_per_atom": 33.81, "magnetic_order": "ferromagnetic", "kind_of_order_is_decided_in_this_method": false, "net_moment_μB_per_formula_unit": 0.98, "dimensions_of_bonding": 3, "is_polar": false, "nearest_neighbours_Å": {"Be–Br": 2.18, "Cs–Br": 3.61}, "neighbours": {"Cs1": "12 Br (6 at 3.67 and 6 at 4.20 Å)", "Cs2": "10 Br (1 at 3.61, 6 at 3.69 and 3 at 3.73 Å)", "Be": "4 Br at 2.18 Å [BeBr₄ tetrahedron]", "Br1": "1 Be at 2.18 Å and 4 Cs (1 at 3.61 and 3 at 4.20 Å)", "Br2": "1 Be at 2.18 Å and 4 Cs (1 at 3.67, 2 at 3.69 and 1 at 3.73 Å)"}, "lowest_mixture_of_other_formulas": [{"formula": "CsBeBr3", "space_group": "C2/m", "share_of_atoms": 0.513, "formation_energy_eV_per_atom": -1.577, "structure_is_by_analogy": true}, {"formula": "Cs2BeBr4", "space_group": "Pnma", "share_of_atoms": 0.359, "formation_energy_eV_per_atom": -1.754, "structure_is_by_analogy": true}, {"formula": "CsBr4", "space_group": "P2_1/c", "share_of_atoms": 0.128, "formation_energy_eV_per_atom": -0.894, "structure_is_by_analogy": true}], "energy_above_that_mixture_meV_per_atom": 71}, "structure": {"cell": {"a": 7.28, "c": 28.731}, "sites": [["Cs", "3a", 0, 0, 0], ["Cs", "6c", 0, 0, 0.2094], ["Be", "6c", 0, 0, 0.4108], ["Br", "6c", 0, 0, 0.3349], ["Br", "18h", 0.1623, 0.8377, 0.5632]], "relaxed_in": "r²SCAN+rVV10", "before_relaxation": {"source": "a calculated one from the Alexandria database", "space_group": "R-3m", "cell": {"a": 7.532, "c": 29.973}, "sites": [["Cs", "3a", 0, 0, 0], ["Cs", "6c", 0, 0, 0.2112], ["Be", "6c", 0, 0, 0.4123], ["Br", "6c", 0, 0, 0.3388], ["Br", "18h", 0.1592, 0.8408, 0.5645]]}}, "notes_on_the_results": {"notes": ["The magnetic order is undecided, since the lowest states are too close to rank with confidence."]}, "run_times": {"relaxation_and_ground_state": ["The learned potential PET-MAD, first guess at the structure, which DFT may not use (13 atoms): 16 s on 4 vCPUs (AMD EPYC).", "r²SCAN+rVV10 single point, 2 runs (13 atoms): 9 s (108 k-points, light settings) and 10 s (25 k-points, spin-polarised) on 4 vCPUs (Intel Xeon).", "r²SCAN+rVV10 single point, 10 runs (13 atoms): from 4 s to 23 s (both of those: 108 k-points, spin-polarised, light settings) on 16 vCPUs, summing to 2.3 min.", "r²SCAN+rVV10 relaxation (13 atoms, 108 k-points, spin-polarised, 6 steps): 12 s on 16 vCPUs (Intel Xeon).", "r²SCAN+rVV10 single point with band energies, 2 runs (13 atoms, 196 k-points, spin-polarised): 21 s (bands at 14 k-points) and 34 s (bands at 90 k-points) on 16 vCPUs (Intel Xeon).", "Together these used 57 vCPU-minutes."]}}